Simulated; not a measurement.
{"formula": "InSnSbSe", "space_group": "R3m", "property": "Mössbauer parameters", "of": {"nucleus": "121Sb"}, "method": {"name": "r²SCAN+rVV10", "program": "dft", "known_error": "In our tests its isomer shifts missed 16 measured ones by 0.5 mm/s on average, and its quadrupole couplings missed 83 measured ones of various elements, three of them Sb's, by 10% in the median."}, "notes": ["The parameters are for atoms at rest. Velocities are for the γ ray of 37.13 keV. The coupling is eQVzz, for the ground level's tabulated quadrupole moment Q of −543 mb (Stone, IAEA, INDC(NDS)-0833, 2021).", "The isomer shift is against InSb, from the density at the nucleus by a straight line that is fitted to the measured shifts of 16 sites. In our tests that line put InSb itself at +0.47 mm/s, and not at zero. How well it ranks similar crystals hasn't been tested.", "Spin–orbit coupling is left out, which can move the gradients at and beside In, Sn and Sb. In our tests it moved some heavy elements' by next to nothing, and Bi's in Bi₂Se₃ by over half."], "structure": {"cell": {"a": 4.888, "c": 18.296}, "sites": [["In", "3a", 0, 0, 0], ["Sn", "3a", 0, 0, 0.4709], ["Sb", "3a", 0, 0, 0.63], ["Se", "3a", 0, 0, 0.1468]], "relaxed_in": "r²SCAN+rVV10", "starting_structure": "a calculated one from the Alexandria database"}, "values": {"sites": {"Sb": {"isomer_shift_mm_per_s": -0.14, "quadrupole_coupling_mm_per_s": 4.73, "Vzz_1e21_V_per_m2": -10.8, "asymmetry": 0, "Vzz_axis": "along c (towards a neighbouring Sn)"}}}, "ground_state": {"method": "r²SCAN+rVV10", "program": "dft", "energy_above_hull_meV_per_atom": 110, "magnetic_order": "none"}, "notes_on_the_results": {"notes": ["By Löwdin's projections, Sb's valence shell holds 1.54 s and 3.43 p electrons, of which the p orbital along the axis of Vzz holds 1.18 electrons, and the two across it 1.13 each on average. These counts move charge from anions to cations, so they compare only between sites with like neighbours, and to about 0.03 electron. In our tests an imbalance of under 0.2 electron followed the gradient poorly. In a few test crystals an s electron was worth about −19 mm/s of shift, and a p electron +1.", "The remaining notes are on the crystal's structure and ground state.", "Spin–orbit coupling takes the ground state's density of states at the Fermi level from 0.06 to 0.03 per eV per atom."]}, "run_times": {"this_property": ["r²SCAN+rVV10 single point with electric field gradients, 2 runs (4 atoms): 16 s (4,000 k-points) and 29 s (8,640 k-points) on 16 vCPUs (AMD EPYC).", "r²SCAN+rVV10 single point (4 atoms, 1,936 k-points): 39 s on 4 vCPUs (AMD EPYC).", "Together these used 15 vCPU-minutes."]}}